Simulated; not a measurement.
{"material": "TaPt₂ on CdTe(001)", "family": "metallic compounds on III–V and II–VI semiconductors", "design": {"semiconductor": "CdTe", "face": "(001)", "contact": "TaPt2"}, "name": "TaPt₂ on CdTe(001)", "semiconductor": "CdTe", "semiconductor_face": "(001)", "contact": "TaPt2", "contact_structure": "relaxed from COD 1523693", "contact_space_group": "Cmcm", "spin": "none, so any magnetic order is left out", "terminating_element": null, "segregated_element": null, "method": "Periodic cells of alternating semiconductor and contact, each with two interfaces and its own orientation of the contact, which takes the strain. The learned potential PET-MAD chose each cell's endings and arrangement. Our DFT code then relaxed all but the semiconductor's middle in r²SCAN (PAW, 480 eV). A barrier joins r²SCAN's Fermi level to the bulk's HSE06 band edges through the electrostatic potential in that middle, with spin–orbit coupling in the valence edge. It and the interface energy are means of the cell's two interfaces. The interface energy is against the bulk semiconductor and the strained contact, whose strain energy is the learned potential's, at the chemical potentials given, which are in the middle of any range that is left free, and against the pure element for any added atoms. That with no reservoir has each cell at the potentials that favour it least, of those that the two crystals allow. A relaxation has settled once its forces are under 0.12 eV/Å and the next step promises under 0.03 eV, or once they are under 0.35 eV/Å and two steps have gained under 0.03 eV.", "check_against_measurements": {"summary": "This method failed its comparison with measurements on such contacts. Against 47 published barriers of cleanly laid contacts on III–V crystals, nearly all pure metals and two on an antimony-covered face, it was 0.30 eV off (root mean square), and 0.19 eV too low on average. The difference between two contacts on one crystal was 0.22 eV off, which is worse than the 0.17 eV of predicting none, though the difference between two semiconductors under one metal did beat that. These compounds, the ordered alloys and interface energies are unchecked. So these values are this method's, and aren't known to be a real contact's.", "properties": {}}, "notes": ["every interface is clean and at 0 K; the search lets the outer 3 to 4 Å of each crystal mix, which for a reactive metal can take up most or all of the contact, as that may be only 11 Å thick", "the search is short and can miss the lowest arrangement, and the barriers have no image lowering or band bending", "the k-mesh is shifted to leave out the zone's centre, so states at a band's very edge aren't sampled; a negative barrier means that the Fermi level lies in the band, and its size is rough", "VASP supplied the band edges' small steps from the k-mesh to the true extrema, and the spin–orbit shift", "the comparison with measurements above has no II–VI crystal; in a separate one, electron barriers on ZnS, ZnTe and CdTe were nearly 0.4 eV too low"], "caution": "Some of these results are doubtful; see the notes after them.", "electron_barrier_eV": 0.29, "hole_barrier_eV": 0.95, "hse06_band_gap_eV": 1.24, "interface_energy_J_per_m2": 1.21, "interface_energy_with_no_reservoir_J_per_m2": 1.65, "values_are": "means over the cells", "cells_without_a_result": 0, "barrier_standard_error_eV": 0.23, "barrier_standard_error_is": "from these cells' scatter", "chemical_potentials_against_the_elements_eV": {"Cd": -0.57, "Te": -0.57, "Ta": -1.23, "Pt": -0.61}, "cells": [{"contact_face": "(110)", "contact_strains_percent": [-2.7, -4.4], "area_angstrom2": 43.0, "formula": "Cd14Pt28Ta12Te16", "electron_barrier_eV": 0.52, "hole_barrier_eV": 0.72, "interface_energy_J_per_m2": 1.22, "rough_electron_barriers_at_the_semiconductors_upper_and_lower_faces_from_the_field_in_its_middle_eV": [0.39, 0.64], "k_mesh": [4, 4, 1], "largest_force_eV_per_angstrom": 0.107, "relaxation_settled": true, "thickest_mixed_layer_angstrom": 0.0, "contact_atoms": 40, "contact_atoms_over_3.6_angstrom_from_the_semiconductors": 27, "structure_from_the_learned_potential": {"lattice_angstrom": [[4.639, 4.639, 0.0], [-4.639, 4.639, 0.0], [-2.235, 2.059, 38.177]], "species": ["Pt", "Pt", "Pt", "Pt", "Ta", "Ta", "Pt", "Pt", "Pt", "Pt", "Pt", "Pt", "Te", "Te", "Cd", "Cd", "Te", "Te", "Cd", "Cd", "Te", "Te", "Cd", "Cd", "Te", "Te", "Cd", "Cd", "Te", "Te", "Cd", "Cd", "Te", "Te", "Cd", "Cd", "Te", "Te", "Cd", "Cd", "Te", "Te", "Pt", "Pt", "Ta", "Ta", "Pt", "Pt", "Pt", "Pt", "Ta", "Ta", "Pt", "Pt", "Pt", "Pt", "Ta", "Ta", "Pt", "Pt", "Pt", "Pt", "Ta", "Ta", "Pt", "Pt", "Pt", "Pt", "Ta", "Ta"], "cartesian_positions_angstrom": [[2.54, 3.506, -15.382], [-2.103, 3.522, -15.377], [0.223, 5.042, -15.31], [0.213, 0.409, -15.304], [-2.115, 5.854, -13.997], [2.553, 5.828, -13.994], [0.204, 7.388, -13.867], [0.247, 2.714, -13.863], [0.15, 5.06, -12.51], [-2.098, 3.408, -12.51], [0.316, 0.456, -12.384], [2.614, 3.606, -12.419], [-2.01, 5.836, -11.068], [2.065, 5.906, -10.968], [0.132, 3.0, -10.77], [-0.13, 8.846, -9.846], [0.018, 2.052, -8.179], [-0.003, 6.638, -8.184], [-2.358, 2.351, -6.581], [2.372, 2.339, -6.564], [-2.32, 4.639, -4.92], [2.32, 4.639, -4.92], [4.639, 4.639, -3.28], [0.0, 4.639, -3.28], [0.0, 2.32, -1.64], [0.0, 6.959, -1.64], [2.32, 6.959, 0.0], [2.32, 2.32, 0.0], [-2.32, 4.639, 1.64], [2.32, 4.639, 1.64], [4.639, 4.639, 3.28], [0.0, 4.639, 3.28], [0.0, 2.32, 4.92], [0.0, 6.959, 4.92], [2.319, 6.962, 6.548], [2.319, 2.324, 6.549], [-2.291, 4.64, 8.195], [2.348, 4.642, 8.196], [-4.575, 4.573, 9.964], [0.064, 4.573, 9.966], [-2.039, 6.853, 11.199], [-2.042, 2.224, 11.204], [0.279, 8.004, 12.406], [0.295, 3.365, 12.407], [2.613, 4.671, 13.002], [-2.026, 4.668, 13.002], [0.298, 0.93, 14.051], [0.296, 5.569, 14.052], [-2.022, 7.031, 14.305], [-2.022, 2.391, 14.308], [0.299, 3.302, 15.383], [0.298, 7.941, 15.383], [-2.019, 4.676, 15.732], [2.619, 4.676, 15.731], [0.3, 0.985, 16.927], [0.3, 5.625, 16.928], [-2.018, 2.377, 17.264], [-2.018, 7.016, 17.263], [0.302, 3.261, 18.374], [0.302, 7.9, 18.377], [2.623, 4.75, 18.601], [-2.017, 4.75, 18.603], [0.302, 0.993, 19.705], [0.304, 5.632, 19.706], [-2.019, 2.389, 20.053], [-2.012, 7.031, 20.054], [0.305, 7.964, 21.29], [0.303, 3.322, 21.271], [2.625, 4.733, 21.596], [-2.014, 4.735, 21.586]]}, "structure_relaxed_in_r2scan": {"lattice_angstrom": [[4.639, 4.639, 0.0], [-4.639, 4.639, 0.0], [-2.143, 2.218, 38.243]], "species": ["Pt", "Pt", "Pt", "Pt", "Ta", "Ta", "Pt", "Pt", "Pt", "Pt", "Pt", "Pt", "Te", "Te", "Cd", "Cd", "Te", "Te", "Cd", "Cd", "Te", "Te", "Cd", "Cd", "Te", "Te", "Cd", "Cd", "Te", "Te", "Cd", "Cd", "Te", "Te", "Cd", "Cd", "Te", "Te", "Cd", "Cd", "Te", "Te", "Pt", "Pt", "Ta", "Ta", "Pt", "Pt", "Pt", "Pt", "Ta", "Ta", "Pt", "Pt", "Pt", "Pt", "Ta", "Ta", "Pt", "Pt", "Pt", "Pt", "Ta", "Ta", "Pt", "Pt", "Pt", "Pt", "Ta", "Ta"], "cartesian_positions_angstrom": [[2.436, 3.46, -15.475], [-2.209, 3.463, -15.489], [0.116, 4.99, -15.321], [0.111, 0.347, -15.286], [-2.214, 5.796, -14.075], [2.439, 5.801, -14.072], [0.106, 7.346, -13.877], [0.108, 2.647, -13.896], [0.095, 5.056, -12.534], [-2.24, 3.454, -12.622], [0.116, 0.432, -12.266], [2.439, 3.45, -12.612], [-2.073, 5.782, -11.094], [2.313, 5.766, -11.104], [0.108, 3.11, -10.73], [0.09, 8.943, -9.615], [0.068, 2.166, -8.116], [0.065, 6.598, -8.211], [-2.353, 2.347, -6.556], [2.48, 2.348, -6.553], [-2.32, 4.639, -4.92], [2.32, 4.639, -4.92], [4.639, 4.639, -3.28], [0.0, 4.639, -3.28], [0.0, 2.32, -1.64], [0.0, 6.959, -1.64], [2.32, 6.959, 0.0], [2.32, 2.32, 0.0], [-2.32, 4.639, 1.64], [2.32, 4.639, 1.64], [4.639, 4.639, 3.28], [0.0, 4.639, 3.28], [0.0, 2.32, 4.92], [0.0, 6.959, 4.92], [2.316, 6.932, 6.546], [2.316, 2.295, 6.548], [-2.249, 4.609, 8.189], [2.389, 4.612, 8.192], [-4.526, 4.559, 9.984], [0.109, 4.561, 9.986], [-2.057, 6.792, 11.182], [-2.057, 2.15, 11.199], [0.274, 8.004, 12.422], [0.272, 3.364, 12.424], [2.602, 4.609, 13.016], [-2.037, 4.626, 13.011], [0.287, 0.942, 14.028], [0.286, 5.582, 14.028], [-2.032, 6.967, 14.374], [-2.032, 2.332, 14.353], [0.284, 3.331, 15.338], [0.287, 7.97, 15.339], [-2.034, 4.6, 15.82], [2.604, 4.61, 15.82], [0.286, 1.056, 16.883], [0.283, 5.694, 16.885], [-2.033, 2.373, 17.324], [-2.034, 7.013, 17.318], [0.288, 3.327, 18.36], [0.287, 7.967, 18.357], [2.608, 4.758, 18.675], [-2.033, 4.758, 18.671], [0.288, 1.072, 19.701], [0.289, 5.712, 19.699], [-2.033, 2.398, 20.134], [-2.03, 7.032, 20.128], [0.291, 8.077, 21.244], [0.286, 3.442, 21.242], [2.609, 4.808, 21.659], [-2.031, 4.799, 21.656]]}}, {"contact_face": "(100)", "contact_strains_percent": [-2.7, -3.5], "area_angstrom2": 43.0, "formula": "Cd14Pt24Ta12Te16", "electron_barrier_eV": 0.06, "hole_barrier_eV": 1.19, "interface_energy_J_per_m2": 1.2, "rough_electron_barriers_at_the_semiconductors_upper_and_lower_faces_from_the_field_in_its_middle_eV": [-0.08, 0.19], "k_mesh": [4, 4, 1], "largest_force_eV_per_angstrom": 0.086, "relaxation_settled": true, "thickest_mixed_layer_angstrom": 0.0, "contact_atoms": 36, "contact_atoms_over_3.6_angstrom_from_the_semiconductors": 22, "structure_from_the_learned_potential": {"lattice_angstrom": [[4.639, 4.639, 0.0], [-4.639, 4.639, 0.0], [0.414, 4.175, 36.721]], "species": ["Pt", "Pt", "Pt", "Pt", "Ta", "Ta", "Ta", "Ta", "Pt", "Pt", "Pt", "Pt", "Te", "Te", "Cd", "Cd", "Te", "Te", "Cd", "Cd", "Te", "Te", "Cd", "Cd", "Te", "Te", "Cd", "Cd", "Te", "Te", "Cd", "Cd", "Te", "Te", "Cd", "Cd", "Te", "Te", "Cd", "Cd", "Te", "Te", "Pt", "Pt", "Pt", "Pt", "Ta", "Ta", "Ta", "Ta", "Pt", "Pt", "Pt", "Pt", "Pt", "Pt", "Pt", "Pt", "Ta", "Ta", "Ta", "Ta", "Pt", "Pt", "Pt", "Pt"], "cartesian_positions_angstrom": [[-2.303, 3.077, -15.41], [2.319, 3.078, -15.409], [0.005, 0.36, -15.399], [0.006, 4.986, -15.398], [0.008, 7.352, -14.129], [0.006, 2.742, -14.088], [-2.297, 5.332, -14.046], [2.304, 5.332, -14.042], [0.006, 0.28, -12.636], [-2.336, 3.062, -12.604], [2.367, 3.054, -12.603], [0.006, 4.894, -12.508], [2.449, 5.413, -11.038], [-2.446, 5.415, -11.034], [0.009, 7.485, -10.82], [-0.004, 4.4, -9.47], [0.006, 6.917, -8.114], [0.005, 1.965, -8.269], [-2.187, 2.338, -6.551], [2.201, 2.34, -6.553], [-2.32, 4.639, -4.92], [2.32, 4.639, -4.92], [4.639, 4.639, -3.28], [0.0, 4.639, -3.28], [0.0, 2.32, -1.64], [0.0, 6.959, -1.64], [2.32, 6.959, 0.0], [2.32, 2.32, 0.0], [-2.32, 4.639, 1.64], [2.32, 4.639, 1.64], [4.639, 4.639, 3.28], [0.0, 4.639, 3.28], [0.0, 2.32, 4.92], [0.0, 6.959, 4.92], [2.335, 6.783, 6.534], [2.326, 2.432, 6.539], [1.983, 4.614, 8.307], [-2.08, 4.629, 8.13], [4.589, 4.542, 8.925], [-1.84, 4.875, 10.936], [0.436, 6.898, 11.044], [0.358, 2.272, 11.089], [-1.886, 7.295, 12.662], [-4.22, 4.56, 12.682], [-1.919, 2.68, 12.666], [0.467, 4.578, 12.691], [0.417, 2.284, 14.101], [0.404, 6.922, 14.127], [-1.898, 4.88, 14.182], [2.746, 4.866, 14.188], [-1.901, 2.61, 15.469], [-4.212, 4.541, 15.487], [-1.912, 7.255, 15.487], [0.423, 4.534, 15.49], [0.418, 6.857, 16.999], [0.412, 2.216, 17.007], [-1.894, 4.927, 17.006], [2.742, 4.934, 17.011], [-1.903, 7.183, 18.397], [-1.903, 2.546, 18.401], [0.42, 4.596, 18.396], [-4.22, 4.598, 18.391], [-1.9, 4.931, 19.793], [2.742, 4.93, 19.795], [0.419, 6.85, 19.783], [0.42, 2.214, 19.794]]}, "structure_relaxed_in_r2scan": {"lattice_angstrom": [[4.639, 4.639, 0.0], [-4.639, 4.639, 0.0], [0.382, 4.123, 36.759]], "species": ["Pt", "Pt", "Pt", "Pt", "Ta", "Ta", "Ta", "Ta", "Pt", "Pt", "Pt", "Pt", "Te", "Te", "Cd", "Cd", "Te", "Te", "Cd", "Cd", "Te", "Te", "Cd", "Cd", "Te", "Te", "Cd", "Cd", "Te", "Te", "Cd", "Cd", "Te", "Te", "Cd", "Cd", "Te", "Te", "Cd", "Cd", "Te", "Te", "Pt", "Pt", "Pt", "Pt", "Ta", "Ta", "Ta", "Ta", "Pt", "Pt", "Pt", "Pt", "Pt", "Pt", "Pt", "Pt", "Ta", "Ta", "Ta", "Ta", "Pt", "Pt", "Pt", "Pt"], "cartesian_positions_angstrom": [[-2.309, 3.035, -15.416], [2.285, 3.031, -15.417], [0.017, 0.467, -15.447], [0.009, 5.082, -15.347], [-0.007, 7.424, -14.16], [-0.007, 2.79, -14.059], [-2.304, 5.314, -14.07], [2.315, 5.315, -14.08], [0.0, 0.392, -12.691], [-2.406, 3.02, -12.63], [2.386, 3.028, -12.632], [0.007, 4.912, -12.444], [2.436, 5.395, -11.019], [-2.429, 5.395, -11.024], [-0.005, 7.551, -10.847], [0.003, 4.33, -9.524], [-0.0, 6.849, -8.124], [0.0, 1.934, -8.23], [-2.221, 2.341, -6.563], [2.222, 2.341, -6.563], [-2.32, 4.639, -4.92], [2.32, 4.639, -4.92], [4.639, 4.639, -3.28], [0.0, 4.639, -3.28], [0.0, 2.32, -1.64], [0.0, 6.959, -1.64], [2.32, 6.959, 0.0], [2.32, 2.32, 0.0], [-2.32, 4.639, 1.64], [2.32, 4.639, 1.64], [4.639, 4.639, 3.28], [0.0, 4.639, 3.28], [0.0, 2.32, 4.92], [0.0, 6.959, 4.92], [2.331, 6.829, 6.553], [2.323, 2.446, 6.562], [2.008, 4.647, 8.299], [-2.097, 4.641, 8.113], [4.596, 4.567, 9.022], [-1.869, 4.783, 10.994], [0.34, 6.932, 11.048], [0.355, 2.316, 11.085], [-1.944, 7.215, 12.682], [-4.244, 4.614, 12.706], [-1.974, 2.56, 12.736], [0.472, 4.616, 12.73], [0.358, 2.308, 14.154], [0.367, 6.948, 14.16], [-1.923, 4.799, 14.206], [2.728, 4.8, 14.193], [-1.963, 2.497, 15.52], [-4.224, 4.588, 15.499], [-1.968, 7.141, 15.476], [0.405, 4.588, 15.504], [0.351, 6.908, 17.01], [0.362, 2.272, 17.012], [-1.911, 4.828, 17.031], [2.725, 4.815, 17.03], [-1.948, 7.104, 18.425], [-1.95, 2.465, 18.419], [0.396, 4.625, 18.429], [-4.245, 4.629, 18.414], [-1.934, 4.825, 19.837], [2.727, 4.828, 19.832], [0.369, 6.918, 19.806], [0.37, 2.252, 19.821]]}}], "notes_on_the_results": {"notes": ["in cells 1 and 2 the two interfaces together are rich in the semiconductor's anions, as the search could choose among a face's endings and add atoms; a real contact with fewer to draw on could have another barrier", "at electron barriers under 0.12 eV the Fermi level is inside r²SCAN's own conduction band, whose electrons may hold the barrier up", "the search could add or remove atoms at the chemical potentials given, as if from a reservoir, and the interface energy includes what that gained; had the two crystals been their only source, with pure elements left over, the same cells would give 1.65 J/m², or less if those elements reacted in turn", "the calculated gap is 0.2 to 0.4 eV narrower than the measured one"]}, "run_times": ["structure search with the learned potential PET-MAD, 2 runs (66 to 70 atoms): 420 to 440 s each on 16 vCPUs (AMD EPYC).", "r²SCAN relaxation in our DFT code, 2 runs (66 to 70 atoms): 106 to 137 s each on 16 vCPUs (AMD EPYC).", "r²SCAN single point in our DFT code (70 atoms): 215 s on 16 vCPUs (AMD EPYC).", "r²SCAN single point in our DFT code (66 atoms): 81 s on 16 vCPUs (AMD EPYC)."]}